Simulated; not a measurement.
{"formula": "LaMoO5", "space_group": "P2_1/c", "property": "electronic permittivity and Born charges", "method": {"name": "HSE06 perturbation theory, with the ions held, on the structure from r²SCAN", "program": "dft", "known_error": "In our tests of HSE06 on 19 crystals without moments, the electronic permittivity was typically 2% from the measured one, and at worst 35% too low."}, "notes": ["The indices and the reflectance, at normal incidence, hold well below the gap and above the vibrations, and the polarisability is by Clausius and Mossotti's relation. A single permittivity is a mean over directions, and the single index and the reflectance follow from the mean electronic permittivity. The principal indices are listed lowest first, and the birefringence is their spread.", "Tensors have x along a and y in the plane of a and b, and a Born tensor is that of the atom at its site's listed position, with a row for each direction of the field. An element's sites are numbered in the structure's order.", "The remaining notes are on the crystal's structure and ground state.", "The gap in r²SCAN is typically 20 to 30% too narrow, by our tests."], "caution": "Some of these results are doubtful; see the notes after them.", "structure": {"cell": {"a": 5.417, "b": 13.11, "c": 7.163, "beta": 115.57}, "sites": [["La", "4e", 0.1591, 0.0686, 0.2844], ["Mo", "4e", 0.4157, 0.1329, 0.8544], ["O", "4e", 0.0466, 0.5516, 0.9859], ["O", "4e", 0.2142, 0.0564, 0.9497], ["O", "4e", 0.2844, 0.6601, 0.4278], ["O", "4e", 0.2613, 0.2495, 0.2577], ["O", "4e", 0.4842, 0.5749, 0.8299]], "relaxed_in": "r²SCAN", "starting_structure": "a calculated one from the Alexandria database"}, "values": {"electronic_permittivity": 3.35, "refractive_index": 1.83, "principal_refractive_indices": [1.803, 1.83, 1.857], "birefringence": 0.054, "reflectance_below_the_gap": 0.086, "electronic_polarisability_Å3_per_formula_unit": 12.0, "electronic_permittivity_tensor": [[3.3, 0, -0.09], [0, 3.35, 0], [-0.09, 0, 3.4]], "born_charges_e": [{"site": "La", "mean": 4.53, "tensor": [[4.61, 0.09, -0.5], [0.63, 4.37, -0.4], [-0.33, -0.28, 4.62]]}, {"site": "Mo", "mean": 4.55, "tensor": [[4.28, 0.03, 0.04], [-0.17, 4.64, -0.12], [-0.06, -0.16, 4.74]]}, {"site": "O1", "mean": -1.35, "tensor": [[-1.48, 0.45, 0.47], [0.53, -0.93, -0.22], [0.47, -0.21, -1.64]]}, {"site": "O2", "mean": -2.11, "tensor": [[-2.64, -1.08, 0.79], [-1.21, -1.85, 0.27], [0.8, 0.39, -1.84]]}, {"site": "O3", "mean": -1.68, "tensor": [[-1.76, -0.02, -1.37], [0.02, -0.85, 0.12], [-1.45, -0.01, -2.42]]}, {"site": "O4", "mean": -1.92, "tensor": [[-0.93, -1.07, -0.22], [-0.96, -3.83, -0.68], [-0.28, -0.86, -1.0]]}, {"site": "O5", "mean": -2.03, "tensor": [[-2.08, -1.15, 0.81], [-0.95, -1.54, 0.72], [0.85, 0.74, -2.45]]}]}, "ground_state": {"method": "r²SCAN", "program": "dft", "energy_above_hull_meV_per_atom": 59, "magnetic_order": "none"}, "notes_on_the_results": {"notes": ["The structure's stability wasn't tested in HSE06. In r²SCAN a vibration at Γ is imaginary, at 48i cm⁻¹."]}, "run_times": {"this_property": ["HSE06 single point (28 atoms, 12 k-points): 28 s on 16 vCPUs (AMD EPYC).", "HSE06 DFPT permittivity and Born charges with their ground state (28 atoms, 12 k-points, further k-points of its own for the field's response): 93 s on 32 vCPUs (AMD EPYC).", "Together these used 57 vCPU-minutes."]}}